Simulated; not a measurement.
{"formula": "Ga2SbAs", "space_group": "I-42d", "property": "point defect", "of": {"defect": "O on Sb's site"}, "method": {"name": "HSE06 supercell at one k-point, with the atoms held where r²SCAN+rVV10 left them after a search in PBEsol, and corrected for its size", "program": "VASP 6.6.1, with our DFT code for the band gap and the permittivities, our DFT code for the step to the valence-band top, and pydefect 0.10.1 for the correction", "known_error": "Twenty donors' levels were 0.13 eV from measured ones on average, but the eight deeper than 0.1 eV were 0.3 off and the worst 1.2. Any check of this hybrid's levels against measurement, here or in the notes, used r²SCAN's step from the supercell's highest filled level to the valence-band top. None was repeated with the hybrid's own step, which is used here. That step is calculated in our DFT code, and is taken to be the same in VASP."}, "notes": ["Charges from +1 to −3 were calculated, in a supercell of 48 atoms whose images lie 11.0 Å apart. There, at one mean-value k-point, away from Γ, VASP relaxed 18 defect structures with PBEsol, and then, with r²SCAN+rVV10, the best at each charge that the defect held. A relaxation stops, often at its first step in the second functional, once it is predicted to gain under 4 meV more in the first or 8 meV in the second, and that gain is counted. One that runs out of steps may have up to 50 meV left. The size correction (after Kumagai and Oba) uses a static permittivity of 15.0 to 15.2 by axis.", "Only the nearest neighbours are listed, so longer bonds may be left out.", "The remaining notes are on the crystal's structure and ground state.", "Without spin–orbit coupling, a narrow gap in r²SCAN+rVV10 of a compound of Sb, Te, Hg or Tl can be too wide as well as too narrow.", "With spin–orbit coupling a gap in r²SCAN+rVV10 is usually too narrow, so it needn't be nearer the real one than the gap without."], "values": {"host_band_gap_eV": 1.07, "stable_charges": [1, -1], "transition_levels": [{"charges": "+1/-1", "above_valence_band_eV": 0.32, "below_conduction_band_eV": 0.75}]}, "structure": {"cell": {"a": 5.88, "c": 11.717}, "sites": [["Ga", "8d", 0.2749, 0.25, 0.125], ["Sb", "4a", 0, 0, 0], ["As", "4b", 0, 0, 0.5]], "relaxed_in": "r²SCAN+rVV10", "starting_structure": "a calculated one from the Alexandria database"}, "ground_state": {"method": "r²SCAN+rVV10", "program": "our DFT code", "energy_above_hull_meV_per_atom": 17, "magnetic_order": "none"}, "notes_on_the_results": {"notes": ["VASP then ran HSE06 on four of the defect's structures and on the perfect cell, with the atoms held. Those are the states that were stable in r²SCAN or might become so, and the hybrid hasn't tested any other charge. The valence-band top is the perfect cell's highest level, moved by HSE06's own step from its k-point to the true top, and the gap of 1.1 eV is HSE06's by our DFT code. These values leave out spin–orbit coupling, which narrows the ground state's gap by 0.15 eV. The step from the perfect cell's highest filled level to the valence-band top is 0.28 eV, by two HSE06 runs in our DFT code on r²SCAN+rVV10's structures: the perfect supercell at its one k-point, and the crystal's own cell on a k-mesh. Having only one k-point shifts that level, usually downwards through the exact exchange, and counting the step from it cancels that error.", "As the Fermi level rises through the gap, the defect's charge goes from +1 to −1. (+1/−1) lies 0.32 eV above the valence-band top and 0.75 eV below the conduction-band bottom. It takes more than one electron at once (negative U), and there the charge 0 lies 0.17 eV higher.", "Counting from the valence-band top, the study from r²SCAN+rVV10's energies, in the same gap, has (0/−1) at 0.07 eV.", "At a charge of +1, it has 4 Ga at 2.20 to 2.24 Å, where Sb had 4 Ga at 2.63 Å. At a charge of −1, it has 3 Ga at 1.96 to 2.02 Å, where Sb had 4 Ga at 2.63 Å (of which 1 Ga is now 3.27 Å away), and lies 0.8 Å off the site, and one Ga atom has moved 1.5 Å towards the defect's site."]}, "run_times": {"this_property": ["Our DFT code, r²SCAN single point, 2 runs (8 atoms): 12 s (200 k-points) and 13 s (75 k-points) on 4 vCPUs.", "Our DFT code, r²SCAN single point with band energies, 3 runs (8 atoms): from 8 s (5×5×5 k-mesh, bands at 4 k-points) to 15 s (147 k-points, bands at 3 k-points) on 4 vCPUs (Intel Xeon), summing to 37 s.", "Our DFT code, HSE06 single point with band energies (8 atoms, 75 k-points, bands at 2 k-points): 61 s on 16 vCPUs (AMD EPYC).", "Our DFT code, r²SCAN DFPT Γ-point phonons, permittivity and Born charges with their ground state (8 atoms, 200 k-points, further k-points of its own for the field's response): 78 s on 16 vCPUs (AMD EPYC).", "pydefect, finite-size charge corrections, 22 runs: 2 to 4 s each on 4 vCPUs, summing to 54 s.", "Our DFT code, HSE06 single point of the perfect supercell for the step to the valence-band top (48 atoms, 1 k-point): 24 s on 16 vCPUs (Intel Xeon).", "Our DFT code, HSE06 single point with band edges for the step to the valence-band top (8 atoms, 125 k-points): 50 s on 16 vCPUs (Intel Xeon).", "Its runs, timed or not, include those on the perfect crystal, and the semilocal search for the defect's structures."]}}